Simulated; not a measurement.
{"formula": "C20H20CuF6N4P", "space_group": "I-4", "property": "spin–orbit splittings at the band edges", "method": {"name": "r²SCAN with spin–orbit coupling", "program": "dft", "known_error": "In our tests on 11 semiconductors with no atom heavier than tellurium, r²SCAN's split-off energies were typically 5% under the measured ones (in Carrier and Wei, arXiv:cond-mat/0403409), while its gaps are usually too narrow, and its spin splittings have had only one test against measurement (Sakano et al., arXiv:1205.3005)."}, "notes": ["The bands, and so the gap, were made self-consistent with spin–orbit coupling, with no atom moved.", "Coordinates of k are in the reciprocal axes of the conventional cell.", "The remaining notes are on the crystal's structure and ground state.", "r²SCAN+rVV10 puts Cu's and Ag's filled d levels too high, so such a compound's gap is typically 0.6 to 1.1 eV too narrow, and can close."], "structure": {"cell": {"a": 12.279, "c": 6.71}, "sites": [["N", "8g", 0.0768, 0.1072, 0.8273], ["H", "8g", -0.0151, 0.8301, 0.2985], ["H", "8g", -0.0054, 0.2414, 0.937], ["H", "8g", 0.0812, 0.373, 0.7066], ["H", "8g", 0.1071, 0.7285, 0.5243], ["H", "8g", 0.1943, 0.7231, 0.0323], ["Cu", "2a", 0, 0, 0], ["C", "8g", 0.0546, 0.2145, 0.8291], ["C", "8g", 0.0716, 0.847, 0.301], ["C", "8g", 0.1045, 0.288, 0.7022], ["C", "8g", 0.1403, 0.7912, 0.4289], ["C", "8g", 0.1833, 0.2504, 0.5701], ["P", "2c", 0, 0.5, 0.25], ["F", "4f", 0, 0.5, 0.0075], ["F", "8g", 0.0458, 0.3767, 0.2495]], "relaxed_in": "r²SCAN+rVV10", "starting_structure": "a measured one from the Crystallography Open Database"}, "values": {"r²SCAN_gap_without_the_coupling_eV": 2.09, "r²SCAN_gap_with_the_coupling_eV": 2.06, "valence_top_at": "near k = (0.17, 0, 0.06)", "conduction_bottom_at": "Γ", "valence_split_off_energy_eV": 0.11, "valence_spin_splitting_meV": 7, "valence_spin_splitting_coefficient_α_eV_Å": "under 0.05", "conduction_spin_splitting_meV": 0, "conduction_spin_splitting_coefficient_α_eV_Å": "under 0.05"}, "ground_state": {"method": "r²SCAN+rVV10", "program": "dft", "energy_above_hull_meV_per_atom": 195, "magnetic_order": "none"}, "notes_on_the_results": {"notes": ["Without the coupling, the valence edge at Γ has three levels within 115 meV. With it, the second pair of levels there lies 128 meV lower than the first, and the third 174 meV lower. That fits one threefold level which the crystal field has split, with a split-off energy of 106 meV, though the levels' orbitals weren't examined. The coupling has the reverse of its sign in p orbitals, so papers often give this energy a minus sign.", "Without the coupling, the conduction edge isn't a threefold level that lies clear of the other bands, so it gets no split-off energy.", "Spins at the valence edge: the band's two branches lie 7.1 meV apart. The edge lies 0.100 Å⁻¹ from Γ, where time reversal makes them meet, and 1.8 meV higher than the band there. Near Γ they have no splitting that is linear in k, or one with a coefficient under 0.05 eV Å. The fit gives about 0.043, which is too small to be resolved here.", "Spins at the conduction edge: the band's two branches lie within 1 meV of each other. Near Γ they have no splitting that is linear in k, or one with a coefficient under 0.05 eV Å. The fit gives about 0.009, which is too small to be resolved here.", "The remaining notes are on the crystal's structure and ground state.", "Its volume ends 6% smaller than in the measured structure from which it began. The calculation leaves out thermal and zero-point expansion."]}, "run_times": {"this_property": ["r²SCAN single point (52 atoms, 24 k-points): 19 s on 4 vCPUs (AMD EPYC).", "r²SCAN single point (52 atoms, 81 k-points): 13 s on 16 vCPUs (AMD EPYC).", "r²SCAN single point with band energies, 2 runs (52 atoms, 24 k-points): 9 s (bands at 3 k-points) and 16 s (bands at 26 k-points) on 16 vCPUs.", "r²SCAN+SOC single point with band energies (52 atoms, 24 k-points, with a search for the band edges over many further k-points): 83 s on 16 vCPUs (AMD EPYC).", "Together these used 34 vCPU-minutes."]}}